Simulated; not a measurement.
{"formula": "SrCaCuGeSi2", "space_group": "Fmmm", "property": "electric field gradients and quadrupole couplings", "method": {"name": "r²SCAN", "program": "dft", "known_error": "In our tests on 74 crystals, 83 quadrupole couplings of various elements lay typically 10% from the measured ones, and within 25% four times in five, though small ones can be far off."}, "notes": ["The gradients are for atoms at rest. Vzz is the tensor's principal value of largest size. A coupling is the size of eQVzz/h, for the isotope's tabulated quadrupole moment Q (Stone, IAEA, INDC(NDS)-0833, 2021)."], "caution": "Some of these results are doubtful; see the notes after them.", "values": {"sites": {"Sr": {"Vzz_1e21_V_per_m2": -0.54, "asymmetry": 0.24, "isotope": "87Sr", "quadrupole_coupling_size_MHz": 3.98, "highest_NQR_line_MHz": 0.66}, "Ca": {"Vzz_1e21_V_per_m2": 0.29, "asymmetry": 0.74, "isotope": "43Ca", "quadrupole_coupling_size_MHz": 0.284, "highest_NQR_line_MHz": 0.057}, "Cu": {"Vzz_1e21_V_per_m2": 4.92, "asymmetry": 0.37, "Vzz_axis": "along b", "isotope": "63Cu", "quadrupole_coupling_size_MHz": 26.2, "highest_NQR_line_MHz": 13.4}, "Ge": {"Vzz_1e21_V_per_m2": 5.68, "asymmetry": 0.49, "isotope": "73Ge", "quadrupole_coupling_size_MHz": 26.9, "highest_NQR_line_MHz": 4.4}, "Si": {"Vzz_1e21_V_per_m2": -2.41, "asymmetry": 0.64}}}, "structure": {"cell": {"a": 8.182, "b": 9.004, "c": 14.229}, "sites": [["Sr", "8f", 0.25, 0.25, 0.25], ["Ca", "8h", 0, 0.2435, 0], ["Cu", "8i", 0, 0, 0.3377], ["Ge", "8i", 0, 0, 0.1661], ["Si", "16n", 0.2421, 0, 0.4184]], "relaxed_in": "r²SCAN", "starting_structure": "a calculated one from the Open Quantum Materials Database"}, "ground_state": {"method": "r²SCAN", "program": "dft", "energy_above_hull_meV_per_atom": 17, "magnetic_order": "none"}, "notes_on_the_results": {"notes": ["By Löwdin's projections, Cu's d orbitals hold 9.72 electrons, and dxy + dx²−y² − (dxz + dyz)/2 − dz² is −0.06, with z along the axis of Vzz. These counts move charge from anions to cations, so they compare only between sites with like neighbours, and to about 0.03 electron. A positive imbalance makes Vzz more positive, but uneven p orbitals, which aren't counted, often outweigh it.", "At Sr, Ca, Ge and Si, a coarser mesh of k-points may change the gradient by up to a quarter, or by 0.04 × 10²¹ V/m² where it is small."]}, "run_times": {"this_property": ["r²SCAN single point with electric field gradients, 2 runs (12 atoms): 10 s (360 k-points) and 15 s (720 k-points) on 16 vCPUs.", "r²SCAN single point (12 atoms, 360 k-points): 17 s on 16 vCPUs (Intel Xeon).", "Together these used 11 vCPU-minutes."]}}